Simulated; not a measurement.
{"material": "ScB₂ on β-Ga₂O₃(001)", "family": "contacts to zinc oxide and gallium oxide", "design": {"semiconductor": "beta-Ga2O3", "face": "(001)", "contact": "ScB2"}, "name": "ScB₂ on β-Ga₂O₃(001)", "semiconductor": "beta-Ga2O3", "semiconductor_face": "(001)", "contact": "ScB2", "contact_structure": "relaxed from COD 1510831", "contact_space_group": "P6/mmm", "spin": "none, so any magnetic order is left out", "terminating_element": null, "segregated_element": null, "method": "Periodic cells of alternating semiconductor and contact, each with two interfaces and its own orientation of the contact, which takes the strain. The learned potential PET-MAD chose each cell's endings and arrangement. The DFT code then relaxed all but the semiconductor's middle in r²SCAN (PAW, 480 eV). A barrier joins r²SCAN's Fermi level to the bulk's HSE06 band edges through the electrostatic potential in that middle. It and the interface energy are means of the cell's two interfaces. The interface energy is against the bulk semiconductor and the strained contact, whose strain energy is the learned potential's, at the chemical potentials given, which are in the middle of any range that is left free, and against the pure element for any added atoms. That with no reservoir has each cell at the potentials that favour it least, of those that the two crystals allow. A relaxation has settled once its forces are under 0.12 eV/Å and the next step promises under 0.03 eV, or once they are under 0.35 eV/Å and two steps have gained under 0.03 eV.", "check_against_measurements": {"summary": "This method failed its comparison with measurements on such contacts. Against published electron barriers of 28 contacts on ZnO and β-Ga₂O₃, it was 0.57 eV off (root mean square), and 0.28 eV too low on average. The difference between two contacts was 0.75 eV off, which is worse than the 0.25 eV of predicting none, as it makes barriers vary with the metal far more than measured ones do. Compounds and interface energies are unchecked. That comparison came before the search was made to favour stoichiometric faces, and a rerun of most of its cases was still worse than predicting none. The calculated gaps of ZnO and β-Ga₂O₃ are only 2.50 and 4.19 eV, against a measured 3.35 (as quoted in Allen's thesis, University of Canterbury, 2008) and 4.88 (as quoted by Mock et al., Physical Review B 96, 245205, 2017), so hole barriers are probably too low. So these values are this method's, and aren't known to be a real contact's.", "properties": {}}, "notes": ["every interface is clean and at 0 K; the search lets the outer 3 to 4 Å of each crystal mix, which for a reactive metal can take up most or all of the contact, as that may be only 11 Å thick", "the search is short and can miss the lowest arrangement, and the barriers have no image lowering or band bending", "the k-mesh is shifted to leave out the zone's centre, so states at a band's very edge aren't sampled; a negative barrier means that the Fermi level lies in the band, and its size is rough", "in choosing the cells, any more or less O than a stoichiometric face has was priced at whichever end of the semiconductor's range of chemical potentials favours it least"], "caution": "Some of these results are doubtful; see the notes after them.", "electron_barrier_eV": 0.04, "hole_barrier_eV": 4.14, "hse06_band_gap_eV": 4.19, "interface_energy_J_per_m2": -1.44, "interface_energy_with_no_reservoir_J_per_m2": 1.58, "values_are": "means over the cells", "cells_without_a_result": 0, "barrier_standard_error_eV": 0.27, "barrier_standard_error_is": "from the 0.27 eV by which such a contact's cells usually scatter", "chemical_potentials_against_the_elements_eV": {"Ga": -2.61, "O": -1.74, "Sc": -1.37, "B": -0.69}, "cells": [{"contact_face": "(10-10)", "contact_strains_percent": [-0.5, -3.5], "area_angstrom2": 74.5, "formula": "B71Ga64O107Sc42", "electron_barrier_eV": 0.04, "hole_barrier_eV": 4.14, "interface_energy_J_per_m2": -1.44, "rough_electron_barriers_at_the_semiconductors_upper_and_lower_faces_from_the_field_in_its_middle_eV": [-0.14, 0.23], "k_mesh": [4, 4, 1], "largest_force_eV_per_angstrom": 0.083, "relaxation_settled": true, "thickest_mixed_layer_angstrom": 0.9, "contact_atoms": 113, "contact_atoms_over_3.6_angstrom_from_the_semiconductors": 70, "structure_from_the_learned_potential": {"lattice_angstrom": [[4.557, 6.128, 0.0], [-7.596, 6.128, 0.0], [1.868, 1.652, 39.749]], "species": ["Sc", "Sc", "Sc", "Sc", "Sc", "Sc", "Sc", "B", "B", "B", "B", "B", "B", "B", "B", "B", "B", "B", "B", "B", "B", "Sc", "Sc", "Sc", "Sc", "Sc", "O", "Sc", "O", "Sc", "B", "O", "O", "O", "O", "O", "O", "O", "Ga", "O", "Ga", "O", "O", "Ga", "O", "Ga", "Ga", "Ga", "Ga", "Ga", "O", "O", "O", "O", "O", "O", "O", "O", "Ga", "Ga", "Ga", "Ga", "O", "O", "O", "O", "Ga", "Ga", "Ga", "Ga", "O", "O", "O", "O", "O", "O", "O", "O", "Ga", "Ga", "Ga", "Ga", "O", "O", "O", "O", "Ga", "Ga", "Ga", "Ga", "O", "O", "O", "O", "O", "O", "O", "O", "Ga", "Ga", "Ga", "Ga", "O", "O", "O", "O", "Ga", "Ga", "Ga", "Ga", "O", "O", "O", "O", "O", "O", "O", "O", "Ga", "Ga", "Ga", "Ga", "O", "O", "O", "O", "Ga", "Ga", "Ga", "Ga", "O", "O", "O", "O", "O", "O", "O", "O", "Ga", "Ga", "Ga", "Ga", "O", "O", "O", "O", "Ga", "Ga", "Ga", "Ga", "O", "O", "O", "O", "O", "O", "O", "O", "Ga", "Ga", "Ga", "Ga", "O", "O", "O", "O", "Ga", "Ga", "Ga", "Ga", "O", "O", "O", "O", "O", "O", "O", "O", "Ga", "Ga", "Ga", "O", "Ga", "O", "Ga", "Ga", "Ga", "O", "Ga", "O", "O", "O", "O", "O", "O", "O", "O", "Sc", "Sc", "O", "Sc", "O", "O", "Sc", "Sc", "Sc", "Sc", "B", "B", "B", "B", "B", "B", "B", "B", "B", "B", "B", "B", "B", "B", "Sc", "Sc", "Sc", "Sc", "Sc", "Sc", "Sc", "B", "B", "B", "B", "B", "B", "B", "B", "B", "B", "B", "B", "B", "B", "Sc", "Sc", "Sc", "Sc", "Sc", "Sc", "Sc", "B", "B", "B", "B", "B", "B", "B", "B", "B", "B", "B", "B", "B", "B", "Sc", "Sc", "Sc", "Sc", "Sc", "Sc", "Sc", "B", "B", "B", "B", "B", "B", "B", "B", "B", "B", "B", "B", "B", "B"], "cartesian_positions_angstrom": [[-1.294, 9.613, -15.719], [-1.287, 2.608, -15.7], [-2.813, 5.219, -15.715], [-4.338, 7.855, -15.71], [0.218, 6.94, -15.692], [1.773, 4.379, -15.644], [-7.351, 6.115, -15.628], [-2.039, 7.384, -14.845], [-3.623, 3.042, -14.815], [0.988, 2.142, -14.772], [-0.556, 4.745, -14.762], [-5.117, 5.694, -14.77], [2.555, 6.56, -14.711], [-3.543, 10.075, -14.693], [-4.355, 4.399, -14.132], [0.299, 3.45, -14.051], [1.724, 7.875, -13.987], [-2.757, 8.705, -13.989], [-1.354, 6.068, -13.965], [-5.782, 7.019, -13.915], [3.368, 5.274, -13.714], [-5.106, 9.146, -12.991], [-0.551, 8.133, -12.881], [-3.496, 6.612, -12.858], [-0.69, 1.44, -12.755], [-1.8, 11.036, -12.583], [1.652, 7.916, -12.546], [-2.783, 3.86, -12.508], [-2.657, 8.519, -12.534], [0.204, 5.147, -12.392], [3.23, 5.108, -11.749], [-0.154, 9.805, -11.678], [-1.016, 3.725, -11.595], [1.938, 4.346, -11.475], [3.254, 6.317, -10.936], [-3.045, 5.963, -10.908], [-6.059, 6.014, -10.797], [-0.016, 6.436, -10.772], [-3.083, 9.625, -10.436], [-4.503, 8.322, -10.25], [-0.079, 9.325, -9.896], [-1.687, 8.447, -9.902], [0.173, 2.22, -9.907], [1.672, 3.265, -9.874], [1.586, 8.488, -9.858], [-1.365, 3.238, -9.837], [-4.536, 6.419, -9.675], [-1.604, 6.534, -9.652], [0.117, 0.316, -9.528], [1.467, 6.613, -9.488], [-3.08, 10.764, -8.827], [1.518, 4.736, -8.815], [-1.461, 4.72, -8.797], [-4.553, 4.635, -8.782], [-3.061, 6.702, -8.223], [3.047, 6.768, -8.21], [-6.04, 6.708, -8.16], [0.013, 6.786, -8.128], [3.06, 4.857, -7.418], [-1.523, 10.964, -7.399], [-3.044, 4.874, -7.382], [-0.001, 4.907, -7.367], [-4.59, 9.032, -7.296], [-0.001, 2.938, -7.202], [-3.022, 2.946, -7.142], [-1.518, 9.052, -7.156], [-3.053, 8.059, -6.883], [-6.085, 8.043, -6.818], [-1.512, 1.93, -6.808], [0.005, 8.088, -6.777], [-3.042, 11.346, -6.274], [-4.563, 5.222, -6.261], [1.541, 5.216, -6.272], [-1.523, 5.247, -6.258], [0.005, 7.6, -5.036], [-1.515, 1.477, -5.054], [-3.05, 7.64, -5.093], [-6.081, 7.62, -5.058], [-3.038, 10.878, -4.484], [-4.557, 4.751, -4.484], [1.519, 4.751, -4.484], [-1.519, 4.751, -4.484], [0.0, 3.757, -4.196], [-4.557, 9.885, -4.196], [-3.038, 3.757, -4.196], [-1.519, 9.885, -4.196], [0.0, 1.848, -3.866], [-4.557, 7.976, -3.866], [1.519, 7.976, -3.866], [-1.519, 7.976, -3.866], [-3.038, 12.213, -3.178], [-4.557, 6.085, -3.178], [1.519, 6.085, -3.178], [-1.519, 6.085, -3.178], [0.0, 8.141, -2.462], [-1.519, 2.013, -2.462], [-3.038, 8.141, -2.462], [-6.076, 8.141, -2.462], [0.0, 6.251, -1.775], [3.038, 6.251, -1.775], [-3.038, 6.251, -1.775], [-6.076, 6.251, -1.775], [0.0, 4.341, -1.445], [3.038, 4.341, -1.445], [-3.038, 4.341, -1.445], [-1.519, 10.469, -1.445], [0.0, 9.476, -1.156], [-1.519, 3.348, -1.156], [-3.038, 9.476, -1.156], [1.519, 3.348, -1.156], [0.0, 0.476, -0.616], [-4.557, 6.604, -0.616], [1.519, 6.604, -0.616], [-1.519, 6.604, -0.616], [0.0, 9.008, 0.616], [-1.519, 2.88, 0.616], [-3.038, 9.008, 0.616], [1.519, 2.88, 0.616], [0.0, 0.008, 1.156], [-4.557, 6.136, 1.156], [1.519, 6.136, 1.156], [-1.519, 6.136, 1.156], [0.0, 5.143, 1.445], [3.038, 5.143, 1.445], [-3.038, 5.143, 1.445], [-6.076, 5.143, 1.445], [0.0, 3.233, 1.775], [-4.557, 9.361, 1.775], [-3.038, 3.233, 1.775], [-1.519, 9.361, 1.775], [0.0, 1.343, 2.462], [-4.557, 7.471, 2.462], [1.519, 7.471, 2.462], [-1.519, 7.471, 2.462], [0.0, 9.527, 3.178], [-1.519, 3.399, 3.178], [-3.038, 9.527, 3.178], [1.519, 3.399, 3.178], [0.0, 7.636, 3.866], [-1.519, 1.509, 3.866], [-3.038, 7.636, 3.866], [-6.076, 7.636, 3.866], [0.0, 5.727, 4.196], [3.038, 5.727, 4.196], [-3.038, 5.727, 4.196], [-6.076, 5.727, 4.196], [-4.557, 4.734, 4.484], [-1.519, 4.734, 4.484], [-3.038, 10.861, 4.484], [1.519, 4.734, 4.484], [-0.022, 1.829, 5.1], [-4.561, 8.008, 5.051], [1.521, 8.05, 5.018], [-1.504, 7.99, 5.066], [-4.525, 4.233, 6.292], [-1.524, 4.256, 6.282], [-3.045, 10.428, 6.27], [1.529, 4.276, 6.26], [1.492, 7.704, 6.755], [-4.569, 7.521, 6.798], [-1.519, 7.557, 6.834], [0.0, 1.422, 6.883], [-3.035, 6.534, 7.119], [-6.08, 6.508, 7.158], [0.052, 6.588, 7.241], [2.949, 6.628, 7.348], [0.016, 4.59, 7.38], [3.051, 4.565, 7.398], [-1.514, 10.708, 7.414], [-3.024, 4.642, 7.447], [-4.555, 8.844, 8.14], [-1.521, 8.882, 8.147], [0.034, 2.785, 8.178], [-2.998, 2.69, 8.304], [1.614, 4.854, 8.794], [-1.476, 4.816, 8.821], [-3.068, 10.902, 8.835], [-4.511, 4.792, 8.887], [1.696, 6.631, 9.199], [1.585, 2.992, 9.574], [-2.987, 9.026, 9.583], [-2.946, 7.104, 9.775], [-1.369, 3.106, 9.792], [-6.167, 7.196, 9.806], [0.082, 9.176, 9.79], [-4.581, 6.295, 9.965], [-1.354, 6.236, 9.99], [0.172, 7.252, 10.002], [-3.042, 12.25, 10.099], [3.104, 7.298, 10.145], [0.206, 3.539, 10.764], [-1.491, 9.288, 10.805], [-4.525, 9.015, 10.83], [-2.95, 3.424, 11.064], [-3.081, 11.357, 11.657], [-1.324, 5.59, 11.701], [-4.837, 5.981, 11.774], [-3.201, 5.178, 12.514], [-4.948, 7.949, 12.554], [1.336, 6.446, 12.709], [-2.217, 9.771, 12.678], [-2.86, 7.628, 12.703], [-0.459, 2.008, 12.741], [0.286, 4.149, 12.752], [-2.541, 2.41, 13.013], [-0.815, 6.977, 13.121], [3.542, 6.015, 13.141], [-0.148, 9.095, 14.089], [-4.768, 9.936, 14.106], [-3.111, 7.384, 14.147], [-0.26, 2.034, 14.186], [1.334, 6.438, 14.203], [-1.64, 4.625, 14.217], [-6.348, 5.549, 14.298], [-0.922, 10.41, 14.864], [-2.401, 6.007, 14.922], [-3.982, 8.636, 14.939], [-7.032, 6.864, 14.971], [2.085, 5.098, 14.984], [0.581, 7.789, 15.001], [-0.941, 3.355, 15.031], [-4.729, 6.445, 15.82], [1.343, 2.928, 15.848], [-3.225, 3.838, 15.855], [-3.256, 10.787, 15.895], [-0.182, 5.557, 15.904], [-1.67, 8.236, 15.907], [2.845, 7.308, 15.955], [0.586, 7.765, 16.812], [-2.456, 6.012, 16.789], [-0.928, 10.399, 16.805], [-3.993, 8.613, 16.783], [-7.011, 6.88, 16.814], [2.078, 5.111, 16.81], [-0.932, 3.367, 16.825], [-0.172, 9.078, 17.698], [-3.223, 7.314, 17.683], [-6.253, 5.569, 17.69], [-4.75, 9.931, 17.699], [-0.174, 2.063, 17.718], [1.332, 6.436, 17.716], [-1.7, 4.689, 17.7], [-2.462, 9.509, 18.602], [-5.499, 7.751, 18.61], [3.618, 5.999, 18.618], [0.574, 4.249, 18.622], [-2.458, 2.504, 18.621], [-0.944, 6.883, 18.611], [-3.979, 5.133, 18.602], [-0.18, 9.072, 19.519], [-3.222, 7.317, 19.509], [-6.254, 5.567, 19.519], [-4.74, 9.938, 19.515], [-0.177, 2.059, 19.531], [1.338, 6.438, 19.524], [-1.702, 4.69, 19.519], [-0.942, 10.385, 20.424], [-3.981, 8.63, 20.414], [-7.016, 6.878, 20.438], [2.1, 5.126, 20.426], [-0.939, 3.371, 20.431], [0.581, 7.751, 20.423], [-2.462, 6.004, 20.418], [-3.218, 10.822, 21.336], [1.339, 2.938, 21.333], [2.861, 7.312, 21.345], [-0.183, 5.564, 21.33], [-3.221, 3.814, 21.323], [-1.705, 8.195, 21.32], [-4.742, 6.447, 21.328], [-0.94, 10.386, 22.244], [-3.982, 8.632, 22.226], [-7.009, 6.881, 22.27], [2.106, 5.124, 22.247], [-0.938, 3.368, 22.256], [0.579, 7.749, 22.233], [-2.467, 6.006, 22.23], [-6.25, 5.581, 23.179], [-4.738, 9.934, 23.119], [-0.157, 2.067, 23.188], [1.34, 6.428, 23.141], [-1.713, 4.679, 23.126], [-0.182, 9.061, 23.123], [-3.234, 7.33, 23.106]]}, "structure_relaxed_in_r2scan": {"lattice_angstrom": [[4.557, 6.128, 0.0], [-7.596, 6.128, 0.0], [1.848, 1.6, 39.811]], "species": ["Sc", "Sc", "Sc", "Sc", "Sc", "Sc", "Sc", "B", "B", "B", "B", "B", "B", "B", "B", "B", "B", "B", "B", "B", "B", "Sc", "Sc", "Sc", "Sc", "Sc", "O", "Sc", "O", "Sc", "B", "O", "O", "O", "O", "O", "O", "O", "Ga", "O", "Ga", "O", "O", "Ga", "O", "Ga", "Ga", "Ga", "Ga", "Ga", "O", "O", "O", "O", "O", "O", "O", "O", "Ga", "Ga", "Ga", "Ga", "O", "O", "O", "O", "Ga", "Ga", "Ga", "Ga", "O", "O", "O", "O", "O", "O", "O", "O", "Ga", "Ga", "Ga", "Ga", "O", "O", "O", "O", "Ga", "Ga", "Ga", "Ga", "O", "O", "O", "O", "O", "O", "O", "O", "Ga", "Ga", "Ga", "Ga", "O", "O", "O", "O", "Ga", "Ga", "Ga", "Ga", "O", "O", "O", "O", "O", "O", "O", "O", "Ga", "Ga", "Ga", "Ga", "O", "O", "O", "O", "Ga", "Ga", "Ga", "Ga", "O", "O", "O", "O", "O", "O", "O", "O", "Ga", "Ga", "Ga", "Ga", "O", "O", "O", "O", "Ga", "Ga", "Ga", "Ga", "O", "O", "O", "O", "O", "O", "O", "O", "Ga", "Ga", "Ga", "Ga", "O", "O", "O", "O", "Ga", "Ga", "Ga", "Ga", "O", "O", "O", "O", "O", "O", "O", "O", "Ga", "Ga", "Ga", "O", "Ga", "O", "Ga", "Ga", "Ga", "O", "Ga", "O", "O", "O", "O", "O", "O", "O", "O", "Sc", "Sc", "O", "Sc", "O", "O", "Sc", "Sc", "Sc", "Sc", "B", "B", "B", "B", "B", "B", "B", "B", "B", "B", "B", "B", "B", "B", "Sc", "Sc", "Sc", "Sc", "Sc", "Sc", "Sc", "B", "B", "B", "B", "B", "B", "B", "B", "B", "B", "B", "B", "B", "B", "Sc", "Sc", "Sc", "Sc", "Sc", "Sc", "Sc", "B", "B", "B", "B", "B", "B", "B", "B", "B", "B", "B", "B", "B", "B", "Sc", "Sc", "Sc", "Sc", "Sc", "Sc", "Sc", "B", "B", "B", "B", "B", "B", "B", "B", "B", "B", "B", "B", "B", "B"], "cartesian_positions_angstrom": [[-1.262, 9.66, -15.732], [-1.265, 2.654, -15.737], [-2.791, 5.261, -15.735], [-4.313, 7.908, -15.759], [0.234, 6.996, -15.735], [1.795, 4.436, -15.685], [-7.337, 6.168, -15.647], [-2.031, 7.434, -14.887], [-3.602, 3.089, -14.849], [1.04, 2.207, -14.872], [-0.508, 4.813, -14.834], [-5.08, 5.755, -14.883], [2.588, 6.622, -14.746], [-3.526, 10.12, -14.732], [-4.353, 4.471, -14.128], [0.32, 3.485, -14.096], [1.722, 7.92, -14.021], [-2.76, 8.753, -14.024], [-1.314, 6.113, -14.002], [-5.768, 7.067, -13.954], [3.381, 5.316, -13.745], [-5.07, 9.192, -13.047], [-0.6, 8.149, -12.902], [-3.483, 6.628, -12.934], [-0.669, 1.576, -12.801], [-1.744, 11.139, -12.626], [1.616, 7.925, -12.584], [-2.904, 3.879, -12.466], [-2.736, 8.53, -12.552], [0.138, 5.098, -12.46], [3.185, 5.135, -11.73], [-0.235, 9.798, -11.627], [-1.092, 3.685, -11.613], [1.924, 4.345, -11.478], [3.196, 6.304, -10.882], [-3.069, 5.954, -10.89], [-6.08, 6.033, -10.746], [-0.016, 6.352, -10.735], [-3.068, 9.608, -10.449], [-4.499, 8.338, -10.136], [-0.105, 9.302, -9.876], [-1.696, 8.407, -9.855], [0.143, 2.228, -9.859], [1.643, 3.265, -9.923], [1.557, 8.469, -9.82], [-1.4, 3.227, -9.865], [-4.541, 6.424, -9.695], [-1.617, 6.496, -9.69], [0.109, 0.316, -9.521], [1.474, 6.572, -9.535], [-3.066, 10.766, -8.778], [1.53, 4.702, -8.787], [-1.476, 4.69, -8.774], [-4.559, 4.622, -8.754], [-3.06, 6.685, -8.192], [3.044, 6.754, -8.176], [-6.053, 6.709, -8.119], [0.038, 6.759, -8.095], [3.065, 4.852, -7.424], [-1.529, 10.967, -7.409], [-3.047, 4.871, -7.392], [0.004, 4.907, -7.381], [-4.574, 9.036, -7.183], [-0.001, 2.943, -7.126], [-3.024, 2.95, -7.073], [-1.512, 9.051, -7.09], [-3.042, 8.043, -6.884], [-6.083, 8.043, -6.814], [-1.514, 1.924, -6.812], [0.011, 8.069, -6.782], [-3.041, 11.356, -6.245], [-4.564, 5.222, -6.243], [1.544, 5.212, -6.252], [-1.522, 5.244, -6.242], [0.006, 7.612, -5.011], [-1.516, 1.492, -5.029], [-3.044, 7.644, -5.061], [-6.081, 7.631, -5.027], [-3.038, 10.878, -4.484], [-4.557, 4.751, -4.484], [1.519, 4.751, -4.484], [-1.519, 4.751, -4.484], [0.0, 3.757, -4.196], [-4.557, 9.885, -4.196], [-3.038, 3.757, -4.196], [-1.519, 9.885, -4.196], [0.0, 1.848, -3.866], [-4.557, 7.976, -3.866], [1.519, 7.976, -3.866], [-1.519, 7.976, -3.866], [-3.038, 12.213, -3.178], [-4.557, 6.085, -3.178], [1.519, 6.085, -3.178], [-1.519, 6.085, -3.178], [0.0, 8.141, -2.462], [-1.519, 2.013, -2.462], [-3.038, 8.141, -2.462], [-6.076, 8.141, -2.462], [0.0, 6.251, -1.775], [3.038, 6.251, -1.775], [-3.038, 6.251, -1.775], [-6.076, 6.251, -1.775], [0.0, 4.341, -1.445], [3.038, 4.341, -1.445], [-3.038, 4.341, -1.445], [-1.519, 10.469, -1.445], [0.0, 9.476, -1.156], [-1.519, 3.348, -1.156], [-3.038, 9.476, -1.156], [1.519, 3.348, -1.156], [0.0, 0.476, -0.616], [-4.557, 6.604, -0.616], [1.519, 6.604, -0.616], [-1.519, 6.604, -0.616], [0.0, 9.008, 0.616], [-1.519, 2.88, 0.616], [-3.038, 9.008, 0.616], [1.519, 2.88, 0.616], [0.0, 0.008, 1.156], [-4.557, 6.136, 1.156], [1.519, 6.136, 1.156], [-1.519, 6.136, 1.156], [0.0, 5.143, 1.445], [3.038, 5.143, 1.445], [-3.038, 5.143, 1.445], [-6.076, 5.143, 1.445], [0.0, 3.233, 1.775], [-4.557, 9.361, 1.775], [-3.038, 3.233, 1.775], [-1.519, 9.361, 1.775], [0.0, 1.343, 2.462], [-4.557, 7.471, 2.462], [1.519, 7.471, 2.462], [-1.519, 7.471, 2.462], [0.0, 9.527, 3.178], [-1.519, 3.399, 3.178], [-3.038, 9.527, 3.178], [1.519, 3.399, 3.178], [0.0, 7.636, 3.866], [-1.519, 1.509, 3.866], [-3.038, 7.636, 3.866], [-6.076, 7.636, 3.866], [0.0, 5.727, 4.196], [3.038, 5.727, 4.196], [-3.038, 5.727, 4.196], [-6.076, 5.727, 4.196], [-4.557, 4.734, 4.484], [-1.519, 4.734, 4.484], [-3.038, 10.861, 4.484], [1.519, 4.734, 4.484], [-0.019, 1.82, 5.067], [-4.56, 7.992, 5.023], [1.52, 8.017, 5.003], [-1.51, 7.973, 5.037], [-4.529, 4.228, 6.267], [-1.524, 4.245, 6.257], [-3.046, 10.414, 6.246], [1.528, 4.273, 6.24], [1.487, 7.679, 6.764], [-4.571, 7.509, 6.796], [-1.531, 7.544, 6.831], [-0.004, 1.411, 6.877], [-3.042, 6.509, 7.051], [-6.086, 6.49, 7.073], [0.036, 6.569, 7.172], [2.956, 6.615, 7.296], [0.009, 4.579, 7.385], [3.058, 4.555, 7.395], [-1.512, 10.699, 7.424], [-3.026, 4.619, 7.458], [-4.565, 8.845, 8.094], [-1.542, 8.88, 8.104], [0.043, 2.779, 8.139], [-3.009, 2.713, 8.249], [1.615, 4.844, 8.764], [-1.467, 4.817, 8.798], [-3.064, 10.898, 8.808], [-4.521, 4.798, 8.86], [1.701, 6.58, 9.277], [1.581, 2.96, 9.571], [-2.982, 9.022, 9.593], [-2.933, 7.096, 9.722], [-1.372, 3.11, 9.814], [-6.154, 7.166, 9.717], [0.1, 9.184, 9.804], [-4.562, 6.299, 9.978], [-1.362, 6.22, 10.011], [0.163, 7.247, 9.952], [-3.007, 12.23, 10.109], [3.134, 7.284, 10.11], [0.209, 3.531, 10.728], [-1.49, 9.288, 10.769], [-4.525, 8.989, 10.775], [-2.939, 3.411, 11.001], [-3.064, 11.343, 11.658], [-1.323, 5.589, 11.711], [-4.825, 6.011, 11.763], [-3.219, 5.222, 12.614], [-4.921, 7.99, 12.6], [1.39, 6.493, 12.712], [-2.14, 9.786, 12.696], [-2.841, 7.639, 12.727], [-0.46, 2.026, 12.758], [0.222, 4.123, 12.771], [-2.567, 2.432, 13.026], [-0.796, 6.973, 13.131], [3.529, 6.007, 13.125], [-0.123, 9.118, 14.09], [-4.802, 9.922, 14.103], [-3.103, 7.394, 14.17], [-0.291, 2.027, 14.206], [1.319, 6.419, 14.211], [-1.628, 4.635, 14.229], [-6.344, 5.545, 14.318], [-0.929, 10.401, 14.925], [-2.399, 6.02, 14.949], [-3.982, 8.642, 14.962], [-7.051, 6.861, 14.987], [2.09, 5.108, 15.007], [0.582, 7.779, 15.01], [-0.943, 3.351, 15.068], [-4.733, 6.453, 15.834], [1.345, 2.928, 15.862], [-3.213, 3.836, 15.869], [-3.259, 10.782, 15.895], [-0.179, 5.554, 15.908], [-1.66, 8.231, 15.917], [2.85, 7.304, 15.963], [0.588, 7.761, 16.818], [-2.456, 6.016, 16.79], [-0.931, 10.397, 16.801], [-3.991, 8.615, 16.792], [-7.013, 6.88, 16.821], [2.088, 5.121, 16.812], [-0.927, 3.364, 16.843], [-0.169, 9.076, 17.708], [-3.216, 7.314, 17.693], [-6.253, 5.569, 17.698], [-4.752, 9.935, 17.701], [-0.173, 2.058, 17.735], [1.335, 6.436, 17.723], [-1.697, 4.692, 17.711], [-2.462, 9.506, 18.603], [-5.497, 7.753, 18.615], [3.62, 6.0, 18.622], [0.578, 4.249, 18.628], [-2.453, 2.5, 18.628], [-0.94, 6.882, 18.616], [-3.972, 5.134, 18.606], [-0.177, 9.073, 19.538], [-3.213, 7.318, 19.52], [-6.253, 5.568, 19.532], [-4.742, 9.942, 19.527], [-0.175, 2.057, 19.556], [1.338, 6.44, 19.539], [-1.703, 4.69, 19.539], [-0.938, 10.388, 20.435], [-3.981, 8.629, 20.413], [-7.012, 6.877, 20.454], [2.099, 5.13, 20.438], [-0.939, 3.37, 20.449], [0.58, 7.752, 20.435], [-2.458, 6.003, 20.432], [-3.217, 10.821, 21.364], [1.347, 2.94, 21.356], [2.861, 7.313, 21.369], [-0.182, 5.565, 21.36], [-3.218, 3.812, 21.355], [-1.7, 8.192, 21.345], [-4.736, 6.444, 21.355], [-0.94, 10.389, 22.269], [-3.978, 8.633, 22.227], [-7.003, 6.88, 22.298], [2.102, 5.121, 22.259], [-0.932, 3.373, 22.279], [0.578, 7.752, 22.256], [-2.469, 6.002, 22.25], [-6.245, 5.585, 23.209], [-4.73, 9.933, 23.132], [-0.152, 2.066, 23.209], [1.342, 6.431, 23.173], [-1.704, 4.68, 23.156], [-0.181, 9.066, 23.145], [-3.236, 7.331, 23.128]]}}], "notes_on_the_results": {"notes": ["in cell 1 one or more of the contact's atoms have at least four O neighbours, as in their oxide, which the mixed layer's thickness can miss; the barrier is that of this reacted interface", "in cell 1 the two interfaces together hold much more O than the semiconductor's formula gives, as the search could add and remove atoms; a real contact with less O to draw on could have another barrier", "at electron barriers under 0.31 eV the Fermi level is inside r²SCAN's own conduction band, whose electrons may hold the barrier up", "a negative interface energy may mean that the two crystals gain by reacting, or may come from where a free chemical potential was put in its range. The barrier is that of the arrangements found, and another search could give a different one", "the search could add or remove atoms at the chemical potentials given, as if from a reservoir, and the interface energy includes what that gained; had the two crystals been their only source, with pure elements left over, the same cells would give 1.58 J/m², or less if those elements reacted in turn", "the valence edge is the highest level on the k-mesh, without spin–orbit coupling, so the gap and the hole barrier may be a little over this method's converged values"]}, "run_times": ["structure search with the learned potential PET-MAD, 5 runs (196 to 284 atoms): 773 to 1,169 s each on 16 vCPUs (AMD EPYC).", "r²SCAN relaxation (284 atoms): 732 s on 16 vCPUs (Intel Xeon).", "r²SCAN single point (284 atoms): 1,278 s on 60 vCPUs (AMD EPYC)."]}